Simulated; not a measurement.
{"formula": "Ge3H", "space_group": "R-3m", "property": "effective masses", "method": {"name": "r²SCAN+rVV10 without spin–orbit coupling or phonons, as the bare bands' conductivity masses, averaged over each edge's carriers at 300 K", "program": "The DFT code and BoltzTraP2 26.3.1", "known_error": "In our tests against HSE06 with spin–orbit coupling, r²SCAN's mean masses were 8% off for the electrons of 12 semiconductors and 13% off for the holes of nine, which were mostly too light."}, "notes": ["A carrier's mass is the harmonic mean over directions.", "The distance to the next band is the least at one k-point, among the states within 0.1 eV of the edge.", "Spin–orbit coupling splits a degenerate valence top, and can make the holes' density-of-states mass lighter.", "Values are capped at 50 mₑ. A heavier mass is only rough, and the interpolation's noise can make it far too light.", "Coordinates of k are in the reciprocal axes of the conventional cell."], "caution": "The crystal's structure or ground state is in some doubt; see the notes after the results.", "structure": {"cell": {"a": 3.994, "c": 33.735}, "sites": [["Ge", "6c", 0, 0, 0.0816], ["Ge", "6c", 0, 0, 0.1544], ["Ge", "6c", 0, 0, 0.2748], ["H", "6c", 0, 0, 0.3203]], "relaxed_in": "r²SCAN+rVV10", "starting_structure": "a calculated one from the Alexandria database"}, "values": {"electron_mass_mₑ": 0.11, "electron_masses_by_direction_mₑ": {"in the ab plane": 0.075, "along c": 3.5}, "electron_density_of_states_mass_mₑ": 0.22, "effective_density_of_conduction_states_at_300_K_per_cm3": 2.6e+18, "conduction_bottom_at": "zone-boundary point k = (0, 0, 1.5)", "distance_to_the_next_conduction_band_eV": 0.5, "hole_mass_mₑ": 0.41, "hole_masses_by_direction_mₑ": {"in the ab plane": 0.28, "along c": "over 50"}, "hole_density_of_states_mass_mₑ": 1.5, "effective_density_of_valence_states_at_300_K_per_cm3": 4.6e+19, "valence_top_at": "zone-boundary point k = (0, 0, 1.5)", "distance_to_the_next_valence_band_eV": 0.0}, "ground_state": {"method": "r²SCAN+rVV10", "program": "dft", "energy_above_hull_meV_per_atom": 73, "magnetic_order": "none"}, "notes_on_the_results": {"notes": ["Holes, whose edge lies at the zone-boundary point k = (0, 0, 1.5): 0.28 mₑ in the ab plane and 100 along c, with a harmonic mean of 0.41. Their density-of-states mass, with all bands and valleys, is 1.50 mₑ. Two bands meet at the edge, to within 5 meV.", "The remaining notes are on the crystal's structure and ground state.", "In r²SCAN+rVV10, a gap as narrow as this crystal's is often half the real one, or less."]}, "run_times": {"this_property": ["r²SCAN+rVV10 single point with band energies, 2 runs (8 atoms, 169 k-points): 6 s (bands at 1 k-point) and 12 s (bands at 49 k-points) on 4 vCPUs (Intel Xeon).", "r²SCAN+rVV10 single point with band energies, 5 runs (8 atoms, 169 k-points): from 9 s (bands at 166 k-points) to 14 s (bands at 157 k-points) on 16 vCPUs (Intel Xeon), summing to 54 s.", "BoltzTraP2, band interpolation and Boltzmann transport (8 atoms, 3 bands, 491 irreducible k-points): 20 s on 4 vCPUs (AMD EPYC).", "Together these used 17 vCPU-minutes."]}}